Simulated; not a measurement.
{"formula": "Sc4InSnN", "space_group": "Cmcm", "property": "relaxed structure and formation energy", "method": {"name": "r²SCAN", "program": "dft", "known_error": "On alloys and other crystals with few anions or none in our tests, it missed measured formation enthalpies by 0.05 eV per atom and volumes by 1.5% on average. Its competing phases and elements may have used any of our builds. Put on one zero, their energies agreed within 0.13 meV per atom in nine of ten, but about one magnetic run in fifty ended in another state."}, "notes": ["A learned potential took the relaxation's first steps, and DFT finished it. No distortion of lower symmetry was looked for, except any that an order of spins or orbitals brings, so the crystal may be unstable against one.", "The values with spin–orbit coupling rest on a further run, with no atom moved. All the others leave it out.", "The hull is built from a list of measured and predicted phases of these elements, in the same method. Most of those were relaxed by a learned potential and then loosely by DFT, which in a few left the potential's cell as it was.", "In our tests the cohesive energies of 22 transition metals missed by 0.4 eV per atom on average, and a compound carries its elements' errors in proportion.", "A label such as Sc1 counts that element's sites, in the structure's order.", "Our list of phases has no other structure of this formula, so none was compared."], "caution": "Some of these results are doubtful; see the notes after them.", "structure": {"cell": {"a": 6.184, "b": 15.023, "c": 6.184}, "sites": [["Sc", "4c", 0, 0.0954, 0.25], ["Sc", "4c", 0, 0.4052, 0.25], ["Sc", "8d", 0.25, 0.25, 0], ["In", "4c", 0, 0.6072, 0.25], ["Sn", "4c", 0, 0.8935, 0.25], ["N", "4c", 0, 0.2498, 0.25]], "relaxed_in": "r²SCAN", "before_relaxation": {"source": "a calculated one from the Alexandria database", "space_group": "Cmcm", "cell": {"a": 6.213, "b": 15.071, "c": 6.213}, "sites": [["Sc", "4c", 0, 0.0959, 0.25], ["Sc", "4c", 0, 0.4043, 0.25], ["Sc", "8d", 0.25, 0.25, 0], ["In", "4c", 0, 0.6068, 0.25], ["Sn", "4c", 0, 0.8939, 0.25], ["N", "4c", 0, 0.2499, 0.25]]}}, "values": {"formation_energy_eV_per_atom": -1.072, "energy_above_hull_meV_per_atom": 40, "cohesive_energy_eV_per_atom": 4.87, "band_gap_eV": 0.0, "states_at_fermi_level_per_eV_per_atom": 0.1, "unenhanced_sommerfeld_coefficient_mJ_per_K2_per_mol_of_atoms": 0.24, "density_g_per_cm3": 4.94, "volume_Å3_per_atom": 20.52, "magnetic_order": "none", "formation_energy_with_spin_orbit_eV_per_atom": -1.075, "band_gap_with_spin_orbit_eV": 0.0, "states_at_fermi_level_with_spin_orbit_per_eV_per_atom": 0.1, "dimensions_of_bonding": 3, "is_polar": false, "nearest_neighbours_Å": {"Sc–N": 2.19, "Sc–Sn": 3.03, "Sc–In": 3.04}, "neighbours": {"Sc1": "1 N at 2.32 Å, 3 Sn (1 at 3.03 and 2 at 3.10 Å), 2 In at 3.10 Å and 4 Sc at 3.19 Å", "Sc2": "1 N at 2.33 Å, 3 In (1 at 3.04 and 2 at 3.10 Å), 2 Sn at 3.10 Å and 4 Sc at 3.20 Å", "Sc3": "2 N at 2.19 Å (180° apart), 2 In at 3.06 Å, 2 Sn at 3.07 Å and 8 Sc (4 at 3.09, 2 at 3.19 and 2 at 3.20 Å)", "In": "9 Sc (1 at 3.04, 4 at 3.06 and 4 at 3.10 Å)", "Sn": "9 Sc (1 at 3.03, 4 at 3.07 and 4 at 3.10 Å)", "N": "6 Sc (4 at 2.19, 1 at 2.32 and 1 at 2.33 Å) [NSc₆ octahedron]"}, "lowest_mixture_of_other_formulas": [{"formula": "Sc3InN", "space_group": "Pm-3m", "share_of_atoms": 0.397, "formation_energy_eV_per_atom": -1.271, "structure_is_from": "the Materials Project"}, {"formula": "Sc5Sn3", "space_group": "P6_3/mcm", "share_of_atoms": 0.381, "formation_energy_eV_per_atom": -0.753, "structure_is_from": "the Materials Project"}, {"formula": "ScN", "space_group": "Fm-3m", "share_of_atoms": 0.127, "formation_energy_eV_per_atom": -2.18, "structure_is_from": "the Materials Project"}, {"formula": "ScIn2", "space_group": "Cmmm", "share_of_atoms": 0.095, "formation_energy_eV_per_atom": -0.467, "structure_is_from": "the Materials Project"}], "energy_above_that_mixture_meV_per_atom": 40}, "notes_on_the_results": {"notes": ["The states at the Fermi level are averaged over about 0.1 eV. Its bands overlap so little that this average may be what gives it most of them, so they and the Sommerfeld coefficient are only rough.", "The formation energy is relative to hcp Sc (ferromagnetic in r²SCAN, unlike the real metal; the moments lower that metal by about 40 meV per Sc atom), tetragonal In, grey Sn and N₂ molecules.", "No lower state came from starting with parallel spins.", "It has no gap, as the valence and conduction bands overlap, by at least 0.18 eV.", "With spin–orbit coupling it has no gap, as the valence and conduction bands overlap by at least 0.18 eV. Without it there is none, as they overlap by at least 0.18 eV. The two overlaps come from different k-points, so a change in them needn't all be the coupling's.", "Its bands, in r²SCAN, touch or overlap only slightly, and that functional can close a real gap."]}, "run_times": {"relaxation_and_ground_state": ["The learned potential PET-MAD, first guess at the structure, which DFT may not use (14 atoms): 14 s on 4 vCPUs (AMD EPYC).", "r²SCAN single point, 2 runs (14 atoms): 18 s (120 k-points, light settings) and 20 s (36 k-points, spin-polarised) on 4 vCPUs (AMD EPYC).", "r²SCAN single point, 3 runs (14 atoms): from 6 s (320 k-points) to 8 s (120 k-points, spin-polarised, light settings) on 16 vCPUs (AMD EPYC), summing to 21 s.", "r²SCAN relaxation (14 atoms, 144 k-points, 5 steps): 13 s on 16 vCPUs (AMD EPYC).", "r²SCAN single point with band energies, 2 runs (14 atoms, 160 k-points): 11 s (bands at 166 k-points) and 28 s (bands at 465 k-points) on 16 vCPUs (AMD EPYC).", "r²SCAN single point with band energies, 2 runs (14 atoms, 160 k-points): 25 s (bands at 11 k-points) and 28 s (bands at 19 k-points) on 4 vCPUs (AMD EPYC).", "r²SCAN single point with density of states (14 atoms, 90 k-points, 720-point k-mesh for the density of states): 16 s on 16 vCPUs (AMD EPYC).", "r²SCAN+SOC single point with density of states (14 atoms, 90 k-points, 720-point k-mesh for the density of states): 56 s on 16 vCPUs (AMD EPYC).", "r²SCAN+SOC single point with band energies (14 atoms, 90 k-points, bands at 14 k-points): 14 s on 16 vCPUs (AMD EPYC).", "Together these used 49 vCPU-minutes."]}}